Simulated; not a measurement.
{"formula": "Ca2PtAl3", "space_group": "R-3m", "property": "optical response and colour of a metal", "method": {"name": "r²SCAN", "program": "dft", "known_error": "In our tests on 21 metals, its reflectance near 633 nm missed the measured one by 4 percentage points in the median, but by 19 to 28 in copper, TiN and AuAl₂, and in an earlier test by 38 in VN."}, "notes": ["The spectrum is that of independent particles, without local fields or spin–orbit coupling. The free electrons' damping isn't calculated, but taken as 0.1 eV. The transitions between bands are smeared by 0.1 eV, and their lifetimes, which would smooth peaks and dips, are left out.", "A reflectance is a flat surface's at normal incidence, and the colour is that of its mirror reflection in daylight. They and ε are means over polarisations. The film is free-standing and has that mean ε, and the sunlight is AM1.5G. The sphere is far smaller than the wavelength, and a value for a range is a mean over photon energy.", "The lowest plasmon is taken as the first energy at which ε₁ rises through zero with an ε₂ under 2, or under 5 if that zero is sharp. The strongest peak of energy loss can lie far higher. Over 8 eV ε₁ often grazes zero, so the plasmon can be many eV wide, and another zero could have counted. Its energy hasn't been tested against measurement."], "structure": {"cell": {"a": 5.515, "c": 13.459}, "sites": [["Ca", "6c", 0, 0, 0.3733], ["Pt", "3a", 0, 0, 0], ["Al", "9d", 0.5, 0, 0.5]], "relaxed_in": "r²SCAN", "starting_structure": "a calculated one from the Alexandria database"}, "values": {"unscreened_plasma_energy_of_free_electrons_eV": 5.12, "least_unscreened_plasma_energy_over_polarisations_eV": 4.99, "polarisation_of_plasmon_and_onset": "none, as they are those of the mean ε", "lowest_plasmon_eV": 13.94, "interband_onset_eV": null, "reflectance_percent": {"450 nm": 62, "550 nm": 67, "633 nm": 67, "650 nm": 68}, "permittivity_at_633_nm": {"ε1": -11, "ε2": 15}, "interband_ε2": {"0.5 eV": 58, "0.75 eV": 39, "1 eV": 36, "1.25 eV": 32, "1.5 eV": 26, "2 eV": 15, "3 eV": 5.0, "5 eV": 6.8}, "plasmonic_quality_−ε1/ε2_at_633_nm": 0.74, "colour_CIELAB": {"L*": 85, "a*": 1, "b*": 5, "C*": 5}, "sunlight_absorbed_by_an_opaque_piece_percent": 33, "daylight_through_a_10_nm_film_percent": 33, "width_of_hyperbolic_range_eV": 0.0, "absorption_of_a_small_sphere_in_water_um2_per_um3": {"400 to 700 nm": 29, "700 to 1350 nm": 4.3}, "mean_interband_ε2_from_800_to_2500_nm": 37}, "ground_state": {"method": "r²SCAN", "program": "dft", "energy_above_hull_meV_per_atom": 66, "magnetic_order": "none"}, "notes_on_the_results": {"notes": ["The free electrons' plasma energy is 5.12 eV (5.2 across c and 5.0 along c). The mean ε₁ first rises through zero at 3.58 eV, but with an ε₂ of 7.1 that is too damped to count as a plasmon. The lowest zero that is sharp, or has little loss, is the plasmon at 13.94 eV.", "Up to 8 eV, the mean ε₂ of the transitions between bands has a local peak of 7.8 at 3.7 eV. It is already over 1 at 0.3 eV, the lowest energy that is looked at, so no onset is given. A clear window, in which it stays under 1 just above the plasmon, is looked for only where the plasmon lies under 5 eV.", "At 633 nm, depending on the polarisation, it reflects 66% across c and 71% along c, a contrast of 5 points.", "Between 0.5 and 5 eV, a small sphere of it in water absorbs with its most prominent peak at 2.96 eV, where its cross-section for each volume is 62 μm² per μm³ and ε is −3.2 + 5.0i. The sphere's plasmon needs ε₁ near −3.5 and a small ε₂.", "From 4.12 eV to 4.49 eV, ε₁ is negative for one polarisation and positive for another, and that is the widest of several such stretches. But to count as hyperbolic it has to be larger in size than ε₂ in both, and no such range is 0.05 eV wide. Within that stretch it comes nearest at 4.32 eV, where ε is 0.21 + 6.8i across c and −1.1 + 7.7i along c.", "The remaining notes are on the crystal's structure and ground state.", "The crystal lies 66 meV per atom above another structure of this formula, one from Alexandria in space group P6_3/mmc."]}, "run_times": {"this_property": ["r²SCAN single point with independent-particle optics (6 atoms, 8×8×8 k-mesh, 75 bands, k·p interpolation between the k-points): 51 s on 4 vCPUs (Intel Xeon)."]}}